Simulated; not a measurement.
{"guest": "Cu", "face": "IrAl(110)", "about": "Cu in place of Al, from the face inwards. That bears on whether it gathers at the face of a growing film of IrAl, or is buried in it. The face was cut from the crystal with a = 3.01 Å, with Al and Ir outermost.", "method": "Plane-wave PAW DFT in VASP 6.6.1, with its usual datasets at 450 eV. rev-vdW-DF2 made the structures, from the proposals of the learned potential PET-MAD. RPBE, BEEF-vdW and r²SCAN+rVV10 are single points on those, with all lengths scaled to each one's own lattice. The face is an ideal one, in a small cell with no other defect, and energies are electronic unless they say otherwise. The slab is Al24Ir24, 10.8 Å thick with its lowest 16 atoms held, in a cell of 0.51 nm² by 24.1 Å. Its k-mesh is 3×3 for structures and 5×5 for energies, which are extrapolated from a Gaussian smearing of 0.2 eV, and have a dipole correction. The slab's runs have no spin, and each state was tested for a magnet from one start in rev-vdW-DF2. Against rev-vdW-DF2's, lengths are +0.8% in RPBE, +0.5% in BEEF-vdW, -0.5% in r²SCAN+rVV10. The guest is counted from solid Cu, and the atom that it replaces from solid Al, which needn't be in equilibrium with this compound.", "search": "One Al atom was replaced in each of 3 of its planes. At each site, PET-MAD relaxed 32 starts up to 1.5 Å off the site, and DFT the lowest one or two that stayed within 2.4 Å of it and left the other atoms on theirs. Any structure in which whole planes of the film had slid was set aside, even if lower, since these values are for the unfaulted film. The guest may be lower between the atoms, on top of the face, or where a neighbour has filled the site, none of which is sought here, and nor is any barrier.", "known_errors": ["Our check against measurements, mostly quoted ones, had only lone atoms in pure metals, with no halogen and only two on a lattice site. It added the interstitials' zero-point energies. For the deepest H's energy against the enthalpy of solution in the bulk, in 14 cases (H), rev-vdW-DF2 was off by a mean 0.11 eV (24% of their mean size), and by 21% in the changes between them, which met our mark. The first figure is 42% in RPBE, 52% in BEEF-vdW and 23% in r²SCAN+rVV10. For the face's state against the deepest, beside the enthalpy of segregation, in 15 cases (C, S, Si and H), rev-vdW-DF2 was off by a mean 0.29 eV (23% of their mean size), and by 56% in the changes between them, which missed our mark. The first figure is 25% in RPBE, 25% in BEEF-vdW and 30% in r²SCAN+rVV10. Those on a lattice site were off by 0.70 eV (50%) and 0.75 eV (79%), against measurements that we had marked beforehand as weak.", "In random samples, the differences between a case's states and tops moved by a mean 0.01 eV (1% of their mean size) and at most 0.10 eV, in 174 cases, with two more k-points each way in rev-vdW-DF2. Lone atoms' formation energies then moved by a mean 0.01 eV (1% of their mean size) and at most 0.14 eV, in 171 cases. The Bader charges' grid wasn't tested.", "Our DFT code, a second code with its own datasets, differed on the energies between states and tops by a mean 0.02 eV (1% of their mean size) and at most 0.14 eV, in 122 cases, and in r²SCAN+rVV10 by a mean 0.02 eV (1% of their mean size) and at most 0.15 eV, in 122 cases. It didn't repeat the formation energies.", "On lattice sites, a larger slab moved those differences in rev-vdW-DF2 by a mean 0.11 eV (13% of their mean size) and at most 0.53 eV, in 18 cases, and the formation energies by a mean 0.09 eV (5% of their mean size) and at most 0.59 eV, in 20 cases.", "Between the atoms, a larger slab moved those differences in rev-vdW-DF2 by a mean 0.08 eV (4% of their mean size) and at most 0.37 eV, in 9 cases, and the formation energies by a mean 0.05 eV (4% of their mean size) and at most 0.20 eV, in 9 cases.", "With three times the starts, on the same potential, 1 of 119 states and 1 of 15 tops were new or over 0.05 eV lower."], "sites": [{"site_under_the_outermost_atoms_Å": 0.0, "the_guest_lies": "in the site", "formation_energy_eV": {"rev-vdW-DF2": 2.17, "RPBE": 2.01, "BEEF-vdW": 1.99, "r²SCAN+rVV10": 2.34, "range": "0.35 eV, 16% of their mean size", "signs": "agree"}, "energy_over_that_at_4.4_Å_eV": {"rev-vdW-DF2": 0.14, "RPBE": 0.01, "BEEF-vdW": 0.01, "r²SCAN+rVV10": 0.16, "range": "0.15 eV, of values near zero", "signs": "too near zero to tell"}, "in_rev-vdW-DF2": {"move_off_the_site_Å": 0.02, "height_over_the_clean_face's_outermost_atoms_Å": 0.02, "nearest_neighbours_Å": {"Ir": [2.64, 2.64, 2.64, 2.64, 2.79, 2.79], "Al": [2.97, 2.97, 3.11, 3.11]}, "bader_charge_e": 0.18, "largest_move_of_a_film_atom_Å": 0.06, "it_and_its_neighbours_Å": "Cu 0.00 0.00 0.02; Ir -0.03 -2.63 -0.27; Ir 0.03 2.63 -0.27; Ir -2.47 -0.90 -0.27; Ir 2.47 0.90 -0.27; Ir -1.23 0.86 -2.34; Ir 1.22 -0.87 -2.34; Al 2.42 -1.71 -0.04; Al -2.42 1.71 -0.04; Al 1.22 1.73 -2.26; Al -1.22 -1.73 -2.26"}}, {"site_under_the_outermost_atoms_Å": 2.2, "the_guest_lies": "in the site", "formation_energy_eV": {"rev-vdW-DF2": 2.27, "RPBE": 2.25, "BEEF-vdW": 2.24, "r²SCAN+rVV10": 2.43, "range": "0.19 eV, 8% of their mean size", "signs": "agree"}, "energy_over_that_at_4.4_Å_eV": {"rev-vdW-DF2": 0.24, "RPBE": 0.24, "BEEF-vdW": 0.25, "r²SCAN+rVV10": 0.26, "range": "0.02 eV, 8% of their mean size", "signs": "agree"}, "in_rev-vdW-DF2": {"move_off_the_site_Å": 0.06, "height_over_the_clean_face's_outermost_atoms_Å": -2.3, "nearest_neighbours_Å": {"Ir": [2.54, 2.54, 2.61, 2.61, 2.61, 2.61, 2.63, 2.63], "Al": [2.95, 2.95, 3.01, 3.01, 3.07, 3.07]}, "bader_charge_e": 0.25, "largest_move_of_a_film_atom_Å": 0.07, "it_and_its_neighbours_Å": "Cu 0.00 0.00 -2.30; Ir 1.24 -0.88 -0.27; Ir -1.25 0.88 -0.27; Ir -0.01 2.61 -2.34; Ir -2.46 -0.87 -2.34; Ir 2.47 0.87 -2.34; Ir 0.01 -2.61 -2.34; Ir -1.24 0.88 -4.44; Ir 1.24 -0.88 -4.44; Al 1.21 1.72 -4.37; Al -1.21 -1.72 -4.37; Al -2.46 1.74 -2.26; Al 2.46 -1.74 -2.26; Al 1.22 1.72 -0.07; Al -1.22 -1.73 -0.07"}}, {"site_under_the_outermost_atoms_Å": 4.4, "the_guest_lies": "in the site", "formation_energy_eV": {"rev-vdW-DF2": 2.03, "RPBE": 2.01, "BEEF-vdW": 1.98, "r²SCAN+rVV10": 2.18, "range": "0.20 eV, 10% of their mean size", "signs": "agree"}, "in_rev-vdW-DF2": {"move_off_the_site_Å": 0.04, "height_over_the_clean_face's_outermost_atoms_Å": -4.43, "nearest_neighbours_Å": {"Ir": [2.59, 2.59, 2.62, 2.62, 2.63, 2.63, 2.63, 2.63], "Al": [2.96, 2.96, 2.99, 2.99, 3.0, 3.0]}, "bader_charge_e": 0.23, "largest_move_of_a_film_atom_Å": 0.06, "it_and_its_neighbours_Å": "Cu 0.00 0.00 -4.43; Ir -1.24 0.88 -2.33; Ir 1.24 -0.88 -2.33; Ir 1.24 -0.88 -6.56; Ir -1.24 0.88 -6.56; Ir 0.00 -2.63 -4.43; Ir -2.47 -0.88 -4.43; Ir 2.47 0.88 -4.43; Ir 0.00 2.63 -4.43; Al -1.21 -1.71 -6.52; Al 1.21 1.72 -6.52; Al 2.44 -1.73 -4.40; Al -2.44 1.73 -4.40; Al 1.21 1.71 -2.28; Al -1.21 -1.71 -2.28"}}], "run_times": ["rev-vdW-DF2 single points on a crystal at several volumes in VASP, 3 runs (1 to 2 atoms): 364 to 406 s each on 16 vCPUs (AMD EPYC).", "RPBE single points on a crystal at several volumes in VASP, 3 runs (1 to 2 atoms): 19 to 24 s each on 16 vCPUs (AMD EPYC).", "BEEF-vdW single points on a crystal at several volumes in VASP, 3 runs (1 to 2 atoms): 333 to 438 s each on 16 vCPUs (AMD EPYC).", "r²SCAN+rVV10 single points on a crystal at several volumes in VASP, 3 runs (1 to 2 atoms): 81 to 107 s each on 16 vCPUs (AMD EPYC).", "a search with the learned potential PET-MAD, 4 runs (48 atoms): 47 to 64 s each on 16 vCPUs (AMD EPYC).", "rev-vdW-DF2 relaxation of a slab in VASP, with the learned potential PET-MAD choosing the steps, 5 runs (48 atoms): 295 to 588 s each on 16 vCPUs (AMD EPYC, Intel Xeon).", "rev-vdW-DF2 single point on a slab in VASP, with Bader's charges by critic2, 4 runs (48 atoms): 317 to 403 s each on 16 vCPUs (AMD EPYC, Intel Xeon).", "RPBE, BEEF-vdW and r²SCAN+rVV10 single points on a slab in VASP, 4 runs (48 atoms): 1,588 to 2,265 s each on 16 vCPUs (AMD EPYC).", "rev-vdW-DF2 test for spin in VASP, 4 runs (48 atoms): 446 to 1,017 s each on 16 vCPUs (AMD EPYC)."]}